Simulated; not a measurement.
{"formula": "SrAu2ZnGe", "space_group": "Imm2", "property": "relaxed structure and formation energy", "method": {"name": "r²SCAN", "program": "dft", "known_error": "On alloys and other crystals with few anions or none in our tests, it missed measured formation enthalpies by 0.05 eV per atom and volumes by 1.5% on average. Its competing phases and elements may have used any of our builds. Put on one zero, their energies agreed within 0.13 meV per atom in nine of ten, but about one magnetic run in fifty ended in another state."}, "notes": ["A learned potential took the relaxation's first steps, and DFT finished it. No distortion of lower symmetry was looked for, except any that an order of spins or orbitals brings, so the crystal may be unstable against one.", "The values with spin–orbit coupling rest on a further run, with no atom moved. All the others leave it out.", "The hull is built from a list of measured and predicted phases of these elements, in the same method. Most of those were relaxed by a learned potential and then loosely by DFT, which in a few left the potential's cell as it was.", "In our tests the cohesive energies of 22 transition metals missed by 0.4 eV per atom on average, and a compound carries its elements' errors in proportion.", "The states at the Fermi level are averaged over about 0.1 eV.", "A label such as Au1 counts that element's sites, in the structure's order.", "The formation energy is relative to fcc Sr (ferromagnetic in r²SCAN, unlike the real metal; the moments lower that metal by about 8 meV per Sr atom), fcc Au, hcp Zn and diamond Ge.", "Our list of phases has no other structure of this formula, so none was compared."], "values": {"formation_energy_eV_per_atom": -0.522, "energy_above_hull_meV_per_atom": 46, "cohesive_energy_eV_per_atom": 3.32, "band_gap_eV": 0.0, "states_at_fermi_level_per_eV_per_atom": 0.35, "unenhanced_sommerfeld_coefficient_mJ_per_K2_per_mol_of_atoms": 0.84, "density_g_per_cm3": 9.57, "volume_Å3_per_atom": 21.5, "magnetic_order": "none", "formation_energy_with_spin_orbit_eV_per_atom": -0.528, "band_gap_with_spin_orbit_eV": 0.0, "states_at_fermi_level_with_spin_orbit_per_eV_per_atom": 0.37, "dimensions_of_bonding": 3, "is_polar": true, "nearest_neighbours_Å": {"Au–Ge": 2.52, "Zn–Ge": 2.6, "Sr–Au": 3.35}, "neighbours": {"Sr": "8 Au (2 at 3.35, 4 at 3.37 and 2 at 3.64 Å), 4 Zn (2 at 3.45 and 2 at 3.54 Å) and 4 Ge at 3.45 Å [1 more Ge at 3.98 Å]", "Au1": "1 Ge at 2.53 Å, 2 Zn at 2.70 Å, 2 Au at 2.80 Å and 4 Sr at 3.37 Å", "Au2": "2 Ge at 2.52 Å (127° apart), 2 Au at 2.80 Å, 4 Zn at 3.17 Å and 4 Sr (2 at 3.35 and 2 at 3.64 Å)", "Zn": "2 Ge at 2.60 Å, 6 Au (2 at 2.70 and 4 at 3.17 Å) and 4 Sr (2 at 3.45 and 2 at 3.54 Å)", "Ge": "3 Au (2 at 2.52 and 1 at 2.53 Å), 2 Zn at 2.60 Å and 4 Sr at 3.45 Å [1 more Sr at 3.98 Å]"}, "lowest_mixture_of_other_formulas": [{"formula": "Sr2Au6Zn3", "space_group": "R-3c", "share_of_atoms": 0.638, "formation_energy_eV_per_atom": -0.593, "structure_is_from": "the Materials Project"}, {"formula": "Sr2AuGe3", "space_group": "Fmmm", "share_of_atoms": 0.243, "formation_energy_eV_per_atom": -0.722, "structure_is_from": "OQMD"}, {"formula": "Ge", "share_of_atoms": 0.078}, {"formula": "SrAu4Zn9", "space_group": "I4/mcm", "share_of_atoms": 0.041, "formation_energy_eV_per_atom": -0.346, "structure_is_by_analogy": true}], "energy_above_that_mixture_meV_per_atom": 46}, "structure": {"cell": {"a": 4.444, "b": 4.506, "c": 10.737}, "sites": [["Sr", "2a", 0, 0, 0], ["Au", "2a", 0, 0, 0.3932], ["Au", "2b", 0, 0.5, 0.7338], ["Zn", "2b", 0, 0.5, 0.2546], ["Ge", "2a", 0, 0, 0.629]], "relaxed_in": "r²SCAN", "before_relaxation": {"source": "a calculated one from the Alexandria database", "space_group": "Imm2", "cell": {"a": 4.485, "b": 4.533, "c": 10.906}, "sites": [["Sr", "2a", 0, 0, 0], ["Au", "2a", 0, 0, 0.3943], ["Au", "2b", 0, 0.5, 0.7346], ["Zn", "2b", 0, 0.5, 0.2563], ["Ge", "2a", 0, 0, 0.628]]}}, "notes_on_the_results": {"notes": ["No lower state came from starting with parallel spins."]}, "run_times": {"relaxation_and_ground_state": ["The learned potential PET-MAD, first guess at the structure, which DFT may not use (5 atoms): 13 s on 4 vCPUs (AMD EPYC).", "r²SCAN single point, 5 runs (5 atoms): from 8 s (288 k-points, light settings) to 22 s (864 k-points) on 4 vCPUs (AMD EPYC), summing to 68 s.", "r²SCAN relaxation (5 atoms, 432 k-points, 5 steps): 25 s on 4 vCPUs (AMD EPYC).", "r²SCAN single point with band energies (5 atoms, 400 k-points, bands at 327 k-points): 38 s on 4 vCPUs (AMD EPYC).", "r²SCAN single point with density of states (5 atoms, 243 k-points, 1,944-point k-mesh for the density of states): 18 s on 4 vCPUs (AMD EPYC).", "r²SCAN+SOC single point with density of states (5 atoms, 243 k-points, 1,944-point k-mesh for the density of states): 24 s on 16 vCPUs (AMD EPYC).", "Together these used 17 vCPU-minutes."]}}